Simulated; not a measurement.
{"formula": "K2PbInBr5", "space_group": "Cmc2_1", "property": "Bader charges", "method": {"name": "r²SCAN+rVV10, with Bader's analysis of the density", "program": "our DFT code", "known_error": "In our tests on over 100 crystals, our DFT code's and VASP's mean charges of an element differed by 0.01 e in the median, and by about 0.3 e at most, in perchlorates, where our DFT code's match a calculation with all the electrons."}, "notes": ["Sites are numbered by element in the order of the structure's list, and are given only where an element's atoms differ by 0.05 e or more.", "A Bader charge is not an oxidation state: in a salt it's usually smaller, and in an alloy it also counts how the atoms share the space.", "Our own script averages the atoms' charges, and gives any maximum of the density on a bond between two like atoms of a non-metal or metalloid to those atoms.", "The values leave out spin–orbit coupling.", "The remaining notes are on the crystal's structure and ground state.", "Without spin–orbit coupling, the gap in r²SCAN+rVV10 of a halide of Tl or Pb is typically about 10% too narrow.", "With spin–orbit coupling a gap in r²SCAN+rVV10 is usually too narrow, so it needn't be nearer the real one than the gap without."], "structure": {"cell": {"a": 4.376, "b": 18.878, "c": 16.468}, "sites": [["K", "4a", 0, 0.0528, 0], ["K", "4a", 0, 0.1535, 0.4031], ["Pb", "4a", 0, 0.2606, 0.624], ["In", "4a", 0, 0.4413, 0.2265], ["Br", "4a", 0, 0.1013, 0.5961], ["Br", "4a", 0, 0.2297, 0.9892], ["Br", "4a", 0, 0.2563, 0.2471], ["Br", "4a", 0, 0.4165, 0.6418], ["Br", "4a", 0, 0.4694, 0.8934]], "relaxed_in": "r²SCAN+rVV10", "starting_structure": "a calculated one from the Alexandria database"}, "values": {"mean_charges_e": {"K": 0.85, "Pb": 1.19, "In": 0.72, "Br": -0.72}, "charges_of_unlike_sites_e": {"Br1": -0.7, "Br2": -0.72, "Br3": -0.66, "Br4": -0.7, "Br5": -0.81}, "mean_basin_volumes_Å3": {"K": 22.0, "Pb": 25.4, "In": 35.1, "Br": 43.1}}, "ground_state": {"method": "r²SCAN+rVV10", "program": "our DFT code", "energy_above_hull_meV_per_atom": 71, "magnetic_order": "none"}, "notes_on_the_results": {"notes": ["The basins leave out 6% of the cell, where the density is under 0.001 electrons per bohr³."]}, "run_times": {"this_property": ["Our DFT code, r²SCAN+rVV10 single point with Bader charges (18 atoms, 80 k-points): 42 s on 16 vCPUs (Intel Xeon)."]}}